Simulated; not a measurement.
{"formula": "Tl6IBr5", "space_group": "C2/m", "property": "band gap", "method": {"name": "HSE06, without phonons or spin–orbit coupling, but for the values that name the coupling", "program": "dft", "known_error": "In our tests on ten halides of Tl or Pb, HSE06 without spin–orbit coupling missed the measured gap by 0.3 eV on average, either way."}, "notes": ["The change that spin–orbit coupling makes to the gap is from HSE06 made self-consistent with it.", "In our tests on five halides of Tl or Pb, HSE06's gap with the coupling was 0.4 to 1.0 eV narrower than the measured one.", "Coordinates of k are in the reciprocal axes of the conventional cell."], "values": {"band_gap_eV": 2.66, "gap_type": "direct", "valence_top_at": "Γ", "conduction_bottom_at": "Γ", "least_direct_gap_eV": 2.66, "band_gap_with_spin_orbit_eV": 2.39, "least_direct_gap_with_spin_orbit_eV": 2.39}, "structure": {"cell": {"a": 8.103, "b": 14.234, "c": 8.158, "beta": 109.99}, "sites": [["Tl", "4i", 0.2649, 0, 0.7508], ["Tl", "8j", 0.2397, 0.3274, 0.7404], ["I", "2a", 0, 0, 0], ["Br", "2d", 0, 0.5, 0.5], ["Br", "4g", 0, 0.3275, 0], ["Br", "4h", 0, 0.1566, 0.5]], "relaxed_in": "r²SCAN+rVV10", "starting_structure": "a calculated one from the Alexandria database"}, "ground_state": {"method": "r²SCAN+rVV10", "program": "dft", "energy_above_hull_meV_per_atom": 34, "band_gap_eV": 2.26, "band_gap_with_spin_orbit_eV": 2.0, "magnetic_order": "none"}, "notes_on_the_results": {"notes": ["The valence bands are as high at the zone-boundary point k = (0.5, 0.5, −0.5), to within 0.01 eV."]}, "run_times": {"this_property": ["HSE06 single point with band energies, 2 runs (12 atoms): 15 s (3×3×3 k-mesh, bands at 2 k-points) and 18 s (8 k-points, bands at 1 k-point) on 16 vCPUs.", "HSE06+SOC single point with band energies (12 atoms, 8 k-points, bands at 1 k-point): 89 s on 16 vCPUs (Intel Xeon).", "Together these used 33 vCPU-minutes."]}}